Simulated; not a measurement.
{"formula": "Na2RaCl4", "space_group": "Cmcm", "property": "relaxed structure and formation energy", "method": {"name": "r²SCAN+rVV10", "program": "dft", "known_error": "On compounds with a large volume per atom in our tests, it missed measured formation enthalpies by 0.06 eV per atom and volumes by 1.7% on average."}, "notes": ["A learned potential took the relaxation's first steps, and DFT finished it. No distortion of lower symmetry was looked for, except any that an order of spins or orbitals brings, so the crystal may be unstable against one.", "The values with spin–orbit coupling rest on a further run, with no atom moved. All the others leave it out.", "The hull is built from a list of measured and predicted phases of these elements, in the same method. Most of those were relaxed by a learned potential and then loosely by DFT, which in a few left the potential's cell as it was.", "A label such as Cl1 counts that element's sites, in the structure's order.", "The formation energy is relative to bcc Na, bcc Ra and Cl₂ molecules.", "Our list of phases has no other structure of this formula, so none was compared.", "Nearly all the compounds of Ra from which the hull is built are copies of like elements' compounds, so a missing competing phase is likelier than usual.", "Radium has no stable isotope, so this crystal is radioactive.", "The gap of a halide in r²SCAN+rVV10 is typically 25 to 35% too narrow, by our tests."], "structure": {"cell": {"a": 4.276, "b": 12.793, "c": 13.534}, "sites": [["Na", "8f", 0, 0.3693, 0.0599], ["Ra", "4c", 0, 0.1124, 0.25], ["Cl", "4a", 0, 0, 0], ["Cl", "4c", 0, 0.4326, 0.25], ["Cl", "8f", 0, 0.2717, 0.6146]], "relaxed_in": "r²SCAN+rVV10", "before_relaxation": {"source": "a guess, made by putting other elements into another crystal's structure, with its cell estimated from like compounds, by learned potentials and a fit to DFT's volumes", "space_group": "Cmcm", "cell": {"a": 4.274, "b": 13.166, "c": 13.722}, "sites": [["Na", "8f", 0, 0.3724, 0.0598], ["Ra", "4c", 0, 0.1184, 0.25], ["Cl", "4a", 0, 0, 0], ["Cl", "4c", 0, 0.4394, 0.25], ["Cl", "8f", 0, 0.269, 0.6138]]}}, "values": {"formation_energy_eV_per_atom": -2.448, "energy_above_hull_meV_per_atom": 52, "cohesive_energy_eV_per_atom": 3.76, "band_gap_eV": 5.65, "gap_is_direct": false, "least_direct_gap_eV": 5.66, "density_g_per_cm3": 3.71, "volume_Å3_per_atom": 26.44, "magnetic_order": "none", "formation_energy_with_spin_orbit_eV_per_atom": -2.447, "band_gap_with_spin_orbit_eV": 5.62, "least_direct_gap_with_spin_orbit_eV": 5.62, "dimensions_of_bonding": 3, "is_polar": false, "nearest_neighbours_Å": {"Na–Cl": 2.67, "Ra–Cl": 3.14}, "neighbours": {"Na": "6 Cl at 2.67 to 2.89 Å [NaCl₆ octahedron, angles 83 to 98°]", "Ra": "8 Cl (2 at 3.14, 4 at 3.18 and 2 at 3.68 Å) [1 more Cl at 4.10 Å]", "Cl1": "4 Na at 2.83 Å and 2 Ra at 3.68 Å", "Cl2": "2 Na at 2.70 Å (145° apart) and 2 Ra at 3.14 Å", "Cl3": "3 Na (1 at 2.67 and 2 at 2.89 Å) and 2 Ra at 3.18 Å"}, "shortest_distances_of_other_pairs_Å": {"Na–Na": 3.72}, "lowest_mixture_of_other_formulas": [{"formula": "NaCl", "space_group": "Fm-3m", "share_of_atoms": 0.571, "formation_energy_eV_per_atom": -2.147, "structure_is_from": "the Materials Project"}, {"formula": "RaCl2", "space_group": "Pnma", "share_of_atoms": 0.429, "formation_energy_eV_per_atom": -2.971, "structure_is_by_analogy": true}], "energy_above_that_mixture_meV_per_atom": 52}, "notes_on_the_results": {"notes": ["Through its 6 Cl, Na shares edges with 5 Na and 5 Ra, and corners with 3 Na (Na–Cl–Na 145 to 180°) and 2 Ra. Through its 8 Cl, Ra shares faces with 2 Ra, edges with 10 Na, and corners with 4 Na and 2 Ra.", "The relaxed crystal is itself among the listed phases, one built by analogy with a form of Na₂BaCl₄.", "No moments survive from a start with parallel spins.", "The band gap is indirect, from Γ to the zone-boundary point k = (0, 1, 0). The least direct gap lies at Γ. Here k is in the reciprocal axes of the conventional cell."]}, "run_times": {"relaxation_and_ground_state": ["The learned potential PET-MAD, first guess at the structure, which DFT may not use (14 atoms): 15 s on 4 vCPUs (AMD EPYC).", "r²SCAN+rVV10 single point, 3 runs (14 atoms): from 41 s (24 k-points) to 88 s (24 k-points, spin-polarised) on 4 vCPUs (Intel Xeon), summing to 3.0 min.", "r²SCAN+rVV10 relaxation (14 atoms, 24 k-points, 7 steps): 3.2 min on 4 vCPUs (Intel Xeon).", "r²SCAN+rVV10 single point with band energies (14 atoms, 24 k-points, bands at 60 k-points): 21 s on 16 vCPUs (Intel Xeon).", "r²SCAN+rVV10 single point with band energies (14 atoms, 24 k-points, bands at 10 k-points): 47 s on 4 vCPUs (Intel Xeon).", "r²SCAN+rVV10+SOC single point with band energies (14 atoms, 24 k-points, bands at 9 k-points): 66 s on 16 vCPUs (Intel Xeon).", "Together these used 52 vCPU-minutes."]}}